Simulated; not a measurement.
{"formula": "AgCuCdSiS4", "space_group": "I-4", "property": "point defect", "of": {"defect": "S vacancy"}, "method": {"name": "HSE06 supercell at one k-point, with the atoms held where r²SCAN left them after a search in PBEsol, and corrected for its size", "program": "VASP 6.6.1, with our DFT code for the band gap and the permittivities, and pydefect 0.10.1 for the correction", "known_error": "Seven anion vacancies' levels were 0.5 eV from measured ones on average."}, "notes": ["Charges from +2 to −2 were calculated, in a supercell of 48 atoms whose images lie 10.3 Å apart. There, at one mean-value k-point, away from Γ, VASP relaxed 13 defect structures with PBEsol, and then, with r²SCAN, the best at each charge that the defect held. A relaxation stops, often at its first step in the second functional, once it is predicted to gain under 4 meV more in the first or 8 meV in the second, and that gain is counted. One that runs out of steps may have up to 50 meV left. The size correction (after Kumagai and Oba) uses a static permittivity of 8.5 to 9.9 by axis.", "Only the nearest neighbours are listed, so longer bonds may be left out.", "The remaining notes are on the crystal's structure and ground state.", "r²SCAN puts Cu's and Ag's filled d levels too high, so such a compound's gap is typically 0.6 to 1.1 eV too narrow, and can close."], "values": {"host_band_gap_eV": 2.12, "stable_charges": [2, 0, -1], "transition_levels": [{"charges": "+2/0", "above_valence_band_eV": 0.42, "below_conduction_band_eV": 1.7}, {"charges": "0/-1", "above_valence_band_eV": 1.97, "below_conduction_band_eV": 0.15}]}, "structure": {"cell": {"a": 5.555, "c": 10.663}, "sites": [["Ag", "2a", 0, 0, 0], ["Cu", "2b", 0, 0, 0.5], ["Cd", "2c", 0, 0.5, 0.25], ["Si", "2d", 0, 0.5, 0.75], ["S", "8g", 0.1992, 0.2644, 0.6291]], "relaxed_in": "r²SCAN", "starting_structure": "a calculated one from the Open Quantum Materials Database"}, "ground_state": {"method": "r²SCAN", "program": "our DFT code", "energy_above_hull_meV_per_atom": 11, "magnetic_order": "none"}, "notes_on_the_results": {"notes": ["VASP then ran HSE06 on five of the defect's structures and on the perfect cell, with the atoms held. Those are the states that were stable in r²SCAN or might become so, and the hybrid hasn't tested any other charge. The valence-band top is the perfect cell's highest level, moved by r²SCAN's step from its k-point to the true top, and the gap of 2.1 eV is HSE06's by our DFT code.", "As the Fermi level rises through the gap, the defect's charge goes from +2 to 0, then −1. (+2/0) lies 0.42 eV above the valence-band top and 1.70 eV below the conduction-band bottom. It takes more than one electron at once (negative U), and there the charge +1 lies 0.31 eV higher. (0/−1) lies 1.97 eV above the valence-band top and 0.15 eV below the conduction-band bottom.", "Counting from the valence-band top, the study from r²SCAN's energies, in the same gap, has (+2/0) at 0.39 eV; (0/−1) at 1.93 eV.", "At a charge of +2, its nearest Si (at first 2.14 Å away) moves about 0.6 Å outwards, its nearest Cu (at first 2.30 Å away) moves about 0.65 Å outwards, its nearest Ag (at first 2.53 Å away) moves about 0.55 Å outwards, and its nearest Cd (at first 2.57 Å away) moves about 0.65 Å outwards. At a charge of 0, one Ag atom nearby moves 1.2 Å towards the site, and then has 1 Si at 2.56 Å, 3 S at 2.79 to 2.98 Å and 1 Cd at 2.80 Å. At a charge of −1, with one unpaired electron and 60% of the atoms' spin on one Cd, one Si, one Ag and one Cu, one Ag atom nearby moves 1.3 Å towards the site, and then has 1 Si at 2.54 Å, 1 Cd at 2.72 Å, 1 Cu at 2.77 Å and 3 S at 2.96 to 3.05 Å."]}, "run_times": {"this_property": ["Our DFT code, r²SCAN single point (8 atoms, 4×4×4 k-mesh): 8 s on 4 vCPUs (AMD EPYC).", "Our DFT code, HSE06 single point with band energies (8 atoms, 5×5×5 k-mesh, bands at 1 k-point): 57 s on 16 vCPUs (AMD EPYC).", "Our DFT code, r²SCAN single point with band energies (8 atoms, 128 k-points, bands at 4 k-points): 10 s on 4 vCPUs (AMD EPYC).", "Our DFT code, r²SCAN DFPT Γ-point phonons, permittivity and Born charges with their ground state (8 atoms, 128 k-points, further k-points of its own for the field's response): 43 s on 16 vCPUs (AMD EPYC).", "pydefect, finite-size charge corrections, 18 runs: 2 to 3 s each on 4 vCPUs (AMD EPYC), summing to 44 s.", "Its runs, timed or not, include those on the perfect crystal, and the semilocal search for the defect's structures."]}}